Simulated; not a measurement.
{"material": "Mo(110) on SnO₂(110) (rutile structure)", "family": "metal films on oxides and halides", "design": {"metal": "Mo(110)", "substrate": "SnO2(110)"}, "interface": "Mo(110) on SnO₂(110) (rutile structure)", "metal_structure": "bcc", "model": "A clean film on a clean face, at 0 K. It is strained to a common cell with at least six of its atoms to a layer, and never to a smaller one or a multiple of that, even where the two lattices match, so it usually meets the face at many different sites. The work of adhesion is the work to part them, or twice the metal's surface energy if that is less. The contact angle follows from it by the Young–Dupré equation.", "method": "r²SCAN+rVV10 with PAW at 450 eV, in the DFT code. The learned potential PET-MAD searched for the face's reconstruction and the film's placing, and DFT relaxed the lowest that it found, with the ceramic's lower half held and the film's outer layers rigid. There is no dipole correction. Each material's crystal and surface energy, and an insulator's band edges, were calculated once beforehand, and aren't among this design's timed runs.", "check_against_measurements": {"summary": "The work of adhesion was compared with published wetting, mostly read at second hand (Harding 1970, Ogino 1973, Li 1992, Gladkikh 2015, and others). Nearly all is of liquid drops, whose works were divided by 0.78, the median ratio of the liquids' measured tensions to the calculated surface energies. On 46 pairs, changes were 0.73 J/m² off, against 0.84 for predicting none, but changes of substrate alone were no better than predicting none, and Fe, Co and Ni on silica came out about 1 J/m² too low. So the least change is supported only for a change of metal. A single contact angle, fitted to all pairs, does better, at 0.60. Pairs that reacted in the laboratory were left out, though some are allowed here, such as Ti on MgO. The angle was not scored, and the height and the barrier are unchecked. Three pairs that were found later, on Y₂O₃ and BaTiO₃, were missed by 0.4 to 0.6 J/m², and leave those figures nearly as they are. Only 16 of the listed crystals were compared, so the rest are unchecked, as are films of Sb, Bi and compounds.", "properties": {"work of adhesion": {"bar": "missed, with an error in a change of 0.73 J/m² where at most 0.45 was allowed, and 73% of signs right where 80% were needed", "least_change_taken_as_resolved": "0.8 J/m²"}}, "failed": {"a work of adhesion's change between two substrates": "an error in a change of 0.68 J/m², against a bar of 0.45 and 0.60 for predicting no change"}}, "warnings": ["A barrier below about 1 eV may be no barrier at all, since r²SCAN's Fermi level stops near its own conduction edge, which lies up to 0.8 eV below HSE06's."], "caution": "Some of these results are doubtful; see the notes after them.", "work_of_adhesion_J_per_m2": 2.64, "work_to_part_J_per_m2": 2.64, "work_to_part_before_sides_relax_J_per_m2": 4.01, "work_to_part_by_PET_MAD_J_per_m2": 1.89, "given_back_as_sides_relax_J_per_m2": {"film": 0.09, "ceramic": 1.28}, "contact_angle_degrees": 102, "metal_surface_energy_J_per_m2": 3.37, "ceramic_surface_energy_mean_of_both_faces_J_per_m2": 1.61, "first_layer_above_highest_ceramic_atom_angstrom": 1.51, "first_layer_to_nearest_ceramic_atom": {"Mo–O": {"least_angstrom": 2.11, "mean_angstrom": 2.52, "film_atoms": 12, "film_atoms_near_the_least": 8, "near_means_within_angstrom": 0.35}, "Mo–Sn": {"least_angstrom": 2.97, "mean_angstrom": 3.18, "film_atoms": 12, "film_atoms_near_the_least": 8, "near_means_within_angstrom": 0.35}}, "in_the_top_angstrom_of_a_cell_of_the_bare_face": "1 O", "area_angstrom2": 85.8, "film_principal_strains": [0.0511, -0.026], "angle_as_laid_between_film_shortest_in_plane_bond_and_face_shortest_repeat_degrees": 11.9, "k_mesh": [3, 3, 1], "electron_barrier_with_HSE06_edges_eV": -0.36, "ceramic_HSE06_gap_on_its_mesh_eV": 2.92, "barrier_range_over_the_middle_atoms_eV": 0.98, "barrier_definition": "The bulk's HSE06 conduction edge, lined up on the electrostatic potential at the slab's middle atoms, less the slab's r²SCAN+rVV10 Fermi level. The range is the span of those atoms' line-ups. That span is between single sites of a thin, relaxed slab, and isn't the mean's error. In 173 test designs the innermost atoms alone moved the mean by at most about 0.25 eV.", "bulk_HSE06_and_r2SCAN_edges_seconds_on_16_CPUs": 33, "structure_relaxed_by_PET_MAD": {"cell_angstrom": [[-6.712, 6.395, 0.0], [-6.712, -6.395, 0.0], [0.0, 0.0, 28.577]], "elements": ["O", "O", "O", "O", "Sn", "Sn", "Sn", "Sn", "Sn", "Sn", "Sn", "Sn", "O", "O", "O", "O", "O", "O", "O", "O", "O", "O", "O", "O", "O", "O", "O", "O", "Sn", "Sn", "Sn", "Sn", "Sn", "Sn", "Sn", "Sn", "O", "O", "O", "O", "O", "O", "O", "O", "O", "O", "O", "O", "O", "O", "O", "O", "Sn", "Sn", "Sn", "Sn", "Sn", "Sn", "Sn", "Sn", "O", "O", "O", "O", "O", "O", "O", "O", "O", "O", "O", "O", "Mo", "Mo", "Mo", "Mo", "Mo", "Mo", "Mo", "Mo", "Mo", "Mo", "Mo", "Mo", "Mo", "Mo", "Mo", "Mo", "Mo", "Mo", "Mo", "Mo", "Mo", "Mo", "Mo", "Mo", "Mo", "Mo", "Mo", "Mo", "Mo", "Mo", "Mo", "Mo", "Mo", "Mo", "Mo", "Mo", "Mo", "Mo", "Mo", "Mo", "Mo", "Mo", "Mo", "Mo", "Mo", "Mo", "Mo", "Mo"], "positions_angstrom": [[-3.357, 3.197, 5.5], [-3.357, 0.0, 5.5], [-10.069, 0.0, 5.5], [-3.357, -3.197, 5.5], [-6.712, -3.198, 6.886], [-0.0, -0.0, 6.886], [-6.712, -0.0, 6.886], [-6.712, 3.197, 6.886], [-10.068, -1.599, 6.672], [-3.356, 1.599, 6.672], [-10.068, 1.599, 6.672], [-3.356, -1.599, 6.672], [-5.468, 4.796, 6.657], [-5.468, 1.598, 6.657], [-5.468, -4.796, 6.657], [-5.468, -1.599, 6.657], [-7.956, -1.599, 6.657], [-7.956, -4.796, 6.657], [-7.956, 1.598, 6.657], [-7.956, 4.796, 6.657], [-10.067, -3.198, 8.12], [-3.355, -0.0, 8.12], [-10.067, -0.0, 8.12], [-10.067, 3.197, 8.12], [-6.712, -3.197, 8.879], [-0.0, -0.0, 8.879], [-6.712, 0.0, 8.879], [-6.712, 3.197, 8.879], [-3.356, 3.197, 10.178], [-3.356, 0.0, 10.178], [-10.068, -0.0, 10.178], [-3.356, -3.197, 10.178], [-6.712, -1.599, 10.178], [-6.712, -4.796, 10.178], [-6.712, 1.599, 10.178], [-6.712, 4.796, 10.178], [-8.764, -1.599, 10.178], [-2.052, 1.599, 10.178], [-8.764, 1.599, 10.178], [-2.052, -1.599, 10.178], [-11.371, -1.599, 10.178], [-4.66, 1.599, 10.178], [-11.371, 1.599, 10.178], [-4.66, -1.599, 10.178], [-6.749, -3.209, 11.545], [-0.025, -0.002, 11.543], [-6.729, 0.006, 11.537], [-6.725, 3.205, 11.531], [-3.232, 3.181, 12.231], [-3.261, 0.012, 12.214], [-10.022, -0.003, 12.208], [-3.325, -3.178, 12.217], [-6.642, -3.189, 13.651], [0.086, -0.041, 13.663], [-6.676, 0.044, 13.668], [-6.674, 3.197, 13.653], [-10.012, -1.598, 13.431], [-3.295, 1.591, 13.445], [-10.053, 1.608, 13.42], [-3.352, -1.585, 13.431], [-5.304, 4.759, 13.431], [-5.305, 1.634, 13.433], [-5.346, -4.813, 13.406], [-5.348, -1.566, 13.415], [-8.025, -1.59, 13.597], [-8.016, -4.847, 13.822], [-8.049, 1.628, 13.523], [-8.05, 4.791, 13.617], [-3.185, 3.204, 14.988], [-3.466, 0.008, 14.877], [-10.066, 0.023, 14.866], [-3.541, -3.188, 14.917], [-13.657, -1.769, 16.453], [-17.046, 1.432, 16.559], [-16.423, -1.16, 16.584], [-15.865, -3.856, 16.574], [-19.884, 2.005, 16.488], [-19.367, -0.644, 16.507], [-18.712, -3.251, 16.398], [-18.162, -6.014, 16.474], [-22.074, -0.162, 16.47], [-21.469, -2.859, 16.387], [-14.122, 0.915, 16.442], [-17.657, 4.079, 16.586], [-12.56, -0.654, 18.619], [-15.895, 2.523, 18.608], [-15.329, -0.129, 18.61], [-14.781, -2.81, 18.638], [-18.72, 3.063, 18.632], [-18.151, 0.397, 18.626], [-17.584, -2.264, 18.626], [-17.033, -4.932, 18.606], [-20.949, 0.913, 18.644], [-20.392, -1.744, 18.59], [-19.818, -4.388, 18.572], [-23.177, -1.211, 18.601], [-13.676, -1.738, 20.854], [-17.032, 1.46, 20.854], [-16.472, -1.205, 20.854], [-15.913, -3.87, 20.854], [-19.828, 1.992, 20.854], [-19.269, -0.672, 20.854], [-18.71, -3.337, 20.854], [-18.15, -6.001, 20.854], [-22.066, -0.139, 20.854], [-21.506, -2.804, 20.854], [-14.235, 0.927, 20.854], [-17.591, 4.124, 20.854], [-12.557, -0.672, 23.077], [-15.913, 2.525, 23.077], [-15.354, -0.139, 23.077], [-14.794, -2.804, 23.077], [-18.71, 3.058, 23.077], [-18.15, 0.394, 23.077], [-17.591, -2.271, 23.077], [-17.032, -4.935, 23.077], [-20.947, 0.927, 23.077], [-20.388, -1.738, 23.077], [-19.828, -4.402, 23.077], [-23.184, -1.205, 23.077]]}, "structure_relaxed_by_DFT": {"cell_angstrom": [[-6.712, 6.395, 0.0], [-6.712, -6.395, 0.0], [0.0, 0.0, 28.577]], "elements": ["O", "O", "O", "O", "Sn", "Sn", "Sn", "Sn", "Sn", "Sn", "Sn", "Sn", "O", "O", "O", "O", "O", "O", "O", "O", "O", "O", "O", "O", "O", "O", "O", "O", "Sn", "Sn", "Sn", "Sn", "Sn", "Sn", "Sn", "Sn", "O", "O", "O", "O", "O", "O", "O", "O", "O", "O", "O", "O", "O", "O", "O", "O", "Sn", "Sn", "Sn", "Sn", "Sn", "Sn", "Sn", "Sn", "O", "O", "O", "O", "O", "O", "O", "O", "O", "O", "O", "O", "Mo", "Mo", "Mo", "Mo", "Mo", "Mo", "Mo", "Mo", "Mo", "Mo", "Mo", "Mo", "Mo", "Mo", "Mo", "Mo", "Mo", "Mo", "Mo", "Mo", "Mo", "Mo", "Mo", "Mo", "Mo", "Mo", "Mo", "Mo", "Mo", "Mo", "Mo", "Mo", "Mo", "Mo", "Mo", "Mo", "Mo", "Mo", "Mo", "Mo", "Mo", "Mo", "Mo", "Mo", "Mo", "Mo", "Mo", "Mo"], "positions_angstrom": [[-3.357, 3.197, 5.5], [-3.357, 0.0, 5.5], [-10.069, 0.0, 5.5], [-3.357, -3.197, 5.5], [-6.712, -3.198, 6.886], [-0.0, -0.0, 6.886], [-6.712, -0.0, 6.886], [-6.712, 3.197, 6.886], [-10.068, -1.599, 6.672], [-3.356, 1.599, 6.672], [-10.068, 1.599, 6.672], [-3.356, -1.599, 6.672], [-5.468, 4.796, 6.657], [-5.468, 1.598, 6.657], [-5.468, -4.796, 6.657], [-5.468, -1.599, 6.657], [-7.956, -1.599, 6.657], [-7.956, -4.796, 6.657], [-7.956, 1.598, 6.657], [-7.956, 4.796, 6.657], [-10.067, -3.198, 8.12], [-3.355, -0.0, 8.12], [-10.067, -0.0, 8.12], [-10.067, 3.197, 8.12], [-6.712, -3.197, 8.879], [-0.0, 0.0, 8.879], [-6.712, 0.0, 8.879], [-6.712, 3.197, 8.879], [-3.356, 3.197, 10.178], [-3.356, 0.0, 10.178], [-10.068, 0.0, 10.178], [-3.356, -3.197, 10.178], [-6.712, -1.599, 10.178], [-6.712, -4.796, 10.178], [-6.712, 1.599, 10.178], [-6.712, 4.796, 10.178], [-8.764, -1.599, 10.178], [-2.052, 1.599, 10.178], [-8.764, 1.599, 10.178], [-2.052, -1.599, 10.178], [-11.371, -1.599, 10.178], [-4.66, 1.599, 10.178], [-11.371, 1.599, 10.178], [-4.66, -1.599, 10.178], [-6.722, -3.202, 11.515], [0.003, -0.002, 11.522], [-6.719, 0.008, 11.517], [-6.714, 3.202, 11.515], [-3.326, 3.203, 12.213], [-3.346, 0.014, 12.189], [-10.072, 0.009, 12.199], [-3.375, -3.193, 12.21], [-6.707, -3.189, 13.631], [0.015, -0.025, 13.646], [-6.719, 0.03, 13.652], [-6.723, 3.205, 13.651], [-10.048, -1.586, 13.422], [-3.344, 1.601, 13.412], [-10.084, 1.606, 13.431], [-3.38, -1.581, 13.404], [-5.331, 4.778, 13.504], [-5.351, 1.637, 13.484], [-5.359, -4.795, 13.491], [-5.378, -1.573, 13.458], [-8.064, -1.592, 13.486], [-8.052, -4.818, 13.555], [-8.092, 1.623, 13.491], [-8.084, 4.787, 13.485], [-3.181, 3.138, 14.975], [-3.427, 0.018, 14.839], [-10.066, 0.001, 14.861], [-3.515, -3.084, 14.954], [-13.632, -1.812, 16.458], [-17.031, 1.397, 16.544], [-16.448, -1.214, 16.544], [-15.838, -3.899, 16.554], [-19.884, 2.014, 16.46], [-19.425, -0.61, 16.461], [-18.803, -3.276, 16.403], [-18.194, -6.017, 16.49], [-22.006, -0.198, 16.476], [-21.4, -2.952, 16.395], [-14.069, 0.79, 16.441], [-17.648, 4.066, 16.551], [-12.564, -0.682, 18.634], [-15.895, 2.482, 18.619], [-15.345, -0.162, 18.608], [-14.79, -2.835, 18.61], [-18.698, 3.015, 18.602], [-18.147, 0.349, 18.618], [-17.598, -2.291, 18.616], [-17.034, -4.956, 18.595], [-20.926, 0.869, 18.643], [-20.378, -1.789, 18.603], [-19.833, -4.415, 18.606], [-23.166, -1.259, 18.592], [-13.67, -1.77, 20.817], [-17.026, 1.427, 20.817], [-16.467, -1.237, 20.817], [-15.908, -3.902, 20.817], [-19.823, 1.96, 20.817], [-19.263, -0.704, 20.817], [-18.704, -3.369, 20.817], [-18.145, -6.033, 20.817], [-22.06, -0.171, 20.817], [-21.501, -2.836, 20.817], [-14.23, 0.894, 20.817], [-17.586, 4.092, 20.817], [-12.552, -0.704, 23.039], [-15.908, 2.493, 23.039], [-15.348, -0.171, 23.039], [-14.789, -2.836, 23.039], [-18.704, 3.026, 23.039], [-18.145, 0.362, 23.039], [-17.585, -2.303, 23.039], [-17.026, -4.968, 23.039], [-20.941, 0.894, 23.039], [-20.382, -1.77, 23.039], [-19.823, -4.435, 23.039], [-23.179, -1.237, 23.039]]}, "notes_on_the_results": {"known_limit": "The size of a negative barrier is unsure. Such a value says only that this method finds no barrier, with r²SCAN+rVV10's Fermi level above even HSE06's bulk conduction edge. Electrons can then enter the ceramic and bend its bands over 1 to 3 nm, so the value depends on the depth at which it's read, which here is the middle of a thin slab. On TiO₂ and titanates, and less so on NaTaO₃ and WO₃, a negative value may come more from the line-up than from bending, as it depends on which atoms place the edge. Which atoms place the edge correctly wasn't established."}, "run_times": ["search of a film's placings with PET-MAD (120 atoms): 73 s on 16 vCPUs (AMD EPYC).", "r²SCAN+rVV10 relaxation of a slab, 5 runs (48 to 120 atoms): 31 to 1,126 s each on 16 vCPUs (AMD EPYC, Intel Xeon).", "r²SCAN+rVV10 levels of a slab (120 atoms): 131 s on 16 vCPUs (Intel Xeon)."]}